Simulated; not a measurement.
{"formula": "ScZrPt2Sn2", "space_group": "R3m", "property": "optical response and colour of a metal", "method": {"name": "r²SCAN", "program": "dft", "known_error": "In our tests on 21 metals, its reflectance near 633 nm missed the measured one by 4 percentage points in the median, but by 19 to 28 in copper, TiN and AuAl₂, and in an earlier test by 38 in VN."}, "notes": ["The spectrum is that of independent particles, without local fields or spin–orbit coupling. The free electrons' damping isn't calculated, but taken as 0.1 eV. The transitions between bands are smeared by 0.1 eV, and their lifetimes, which would smooth peaks and dips, are left out.", "A reflectance is a flat surface's at normal incidence, and the colour is that of its mirror reflection in daylight. They and ε are means over polarisations. The film is free-standing and has that mean ε, and the sunlight is AM1.5G. The sphere is far smaller than the wavelength, and a value for a range is a mean over photon energy.", "The lowest plasmon is taken as the first energy at which ε₁ rises through zero with an ε₂ under 2, or under 5 if that zero is sharp. The strongest peak of energy loss can lie far higher. Over 8 eV ε₁ often grazes zero, so the plasmon can be many eV wide, and another zero could have counted. Its energy hasn't been tested against measurement."], "values": {"unscreened_plasma_energy_of_free_electrons_eV": 2.66, "least_unscreened_plasma_energy_over_polarisations_eV": 2.34, "polarisation_of_plasmon_and_onset": "across c", "lowest_plasmon_eV": 13.76, "interband_onset_eV": null, "reflectance_percent": {"450 nm": 53, "550 nm": 47, "633 nm": 39, "650 nm": 37}, "permittivity_at_633_nm": {"ε1": 18, "ε2": 1.9}, "interband_ε2": {"0.5 eV": 29, "0.75 eV": 13, "1 eV": 6.1, "1.25 eV": 3.4, "1.5 eV": 2.4, "2 eV": 2.2, "3 eV": 21, "5 eV": 7.6}, "colour_CIELAB": {"L*": 74, "a*": -3, "b*": -7, "C*": 7}, "sunlight_absorbed_by_an_opaque_piece_percent": 59, "daylight_through_a_10_nm_film_percent": 27, "width_of_hyperbolic_range_eV": 0.0, "absorption_of_a_small_sphere_in_water_um2_per_um3": {"400 to 700 nm": 5.9, "700 to 1350 nm": 4.9}, "mean_interband_ε2_from_800_to_2500_nm": 9.1}, "structure": {"cell": {"a": 4.506, "c": 22.175}, "sites": [["Sc", "3a", 0, 0, 0], ["Zr", "3a", 0, 0, 0.4973], ["Pt", "3a", 0, 0, 0.1248], ["Pt", "3a", 0, 0, 0.6222], ["Sn", "3a", 0, 0, 0.2492], ["Sn", "3a", 0, 0, 0.7474]], "relaxed_in": "r²SCAN", "starting_structure": "a guess, made by putting other elements into another crystal's structure, and relaxing or resizing it with learned potentials"}, "ground_state": {"method": "r²SCAN", "program": "dft", "energy_above_hull_meV_per_atom": 9, "magnetic_order": "none"}, "notes_on_the_results": {"notes": ["The free electrons' plasma energy is 2.66 eV (2.8 across c and 2.3 along c). The plasmon is given for light polarised across c, where the crystal conducts best. That polarisation's ε₁ first rises through zero at 0.94 eV, but with an ε₂ of 8.1 that is too damped to count as a plasmon. The lowest zero that is sharp, or has little loss, is the plasmon at 13.76 eV.", "Up to 8 eV, the mean ε₂ of the transitions between bands has local peaks of 26 at 2.8 eV and 15 at 5.8 eV. For light polarised across c, the ε₂ of the transitions between bands is already over 1 at 0.3 eV, the lowest energy that is looked at, so no onset is given. A clear window, in which it stays under 1 just above the plasmon, is looked for only where the plasmon lies under 5 eV.", "Between 0.5 and 5 eV, a small sphere of it in water absorbs with its most prominent peak at 0.92 eV, where its cross-section for each volume is 12 μm² per μm³ and ε is −2.2 + 5.9i for the polarisation that absorbs most. By 5 eV that cross-section has risen further, to 61. The sphere's plasmon needs ε₁ near −3.5 and a small ε₂."]}, "run_times": {"this_property": ["r²SCAN single point with independent-particle optics (6 atoms, 500 k-points, 102 bands, k·p interpolation between the k-points): 72 s on 4 vCPUs (AMD EPYC)."]}}